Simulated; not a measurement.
{"formula": "Nb5Mo4Mn", "space_group": "P4/mmm", "property": "magnetic ordering temperature, exchange couplings and magnons", "method": {"name": "r²SCAN linear response, with a classical Monte Carlo", "program": "The DFT code and UppASD 6.0.2"}, "notes": ["The spins are turned slightly, with all the electrons free to relax, and the energy is mapped on E = −Σ J e·e over pairs of unit vectors, so a positive J favours parallel spins.", "The model leaves out anisotropy, which can hold a collinear order against a small gain.", "The Curie–Weiss temperature is much rougher than an ordering temperature, and can have the wrong sign where couplings compete.", "A coupling's neighbours are the number of such pairs that an atom of its first site has, on average.", "An element's sites are numbered as they come in the structure.", "The remaining notes are on the crystal's structure and ground state.", "r²SCAN can give a metal moments that are too large, or that the real one lacks, and can choose the wrong order."], "caution": "Some of these results are doubtful; see the notes after them.", "structure": {"cell": {"a": 3.212, "c": 15.95}, "sites": [["Nb", "1a", 0, 0, 0], ["Nb", "2g", 0, 0, 0.202], ["Nb", "2g", 0, 0, 0.4016], ["Mo", "2h", 0.5, 0.5, 0.1008], ["Mo", "2h", 0.5, 0.5, 0.3036], ["Mn", "1d", 0.5, 0.5, 0.5]], "relaxed_in": "r²SCAN", "starting_structure": "a calculated one from the Alexandria database"}, "values": {"neel_temperature_K": null, "mean_field_temperature_K": 1240, "curie_weiss_temperature_K": 1240, "model_keeps_the_order": false, "magnon_bandwidth_meV": null, "mean_spins_by_hirshfeld_partitioning_μB": {"Mn": 2.57}, "chief_couplings": [{"pair": "Mn–Mn", "distance_Å": 3.21, "neighbours": 4, "spins": "parallel", "J_meV": 60.3}, {"pair": "Mn–Mn", "distance_Å": 4.54, "neighbours": 4, "spins": "parallel", "J_meV": 9.8}, {"pair": "Mn–Mn", "distance_Å": 6.42, "neighbours": 4, "spins": "parallel", "J_meV": 11.3}, {"pair": "Mn–Mn", "distance_Å": 16.27, "neighbours": 8, "spins": "opposed", "J_meV": -0.33}]}, "ground_state": {"method": "r²SCAN", "program": "dft", "energy_above_hull_meV_per_atom": 32, "magnetic_order": "antiferromagnetic"}, "notes_on_the_results": {"notes": ["With all its spins parallel, the crystal lies 18 meV per spin above this order in r²SCAN, which is far more than in the model. So its spins don't follow the model, and none of these values can be relied on.", "In this calculation it is a metal. The moment on Nb3 (0.63 μB) counts as induced, and not as a spin. Induced moments are by Hirshfeld's partitioning. The spins of Mn are given the atoms' own moments, by Hirshfeld's partitioning, since the DFT code's figure for the moment that turns with each is much smaller, or of the other sign. The magnons depend on that choice, and are rough.", "All of one atom's couplings add up to: Mn +318 meV. In such a sum each counts as positive where it favours this order. The model fades them out between 12 and 24 Å, and each sum is of the faded ones, though the chief couplings are given whole. In the model, parallel spins lie 0.88 meV per spin below this order, with the structure held.", "Cooled in UppASD, the model ends in another collinear order, 0.87 meV per spin below this order. That gain is 0.5% of the cooled state's energy. In that state the Mn–Mn pairs at 16.27 Å that are opposed in this order have a mean cosine of +1.00, and the Mn–Mn pairs at 17.49 Å that are opposed in this order have a mean cosine of +1.00.", "In a classical Monte Carlo (UppASD) the cooled state orders at 658 K, against 1240 K in mean field. Since that state isn't the collinear order that was calculated, only the mean-field figure, which is nearly the same for both, is given as a value. In one direction its order has next to no stiffness, since its layers or chains are hardly coupled or since couplings cancel, and a lone layer or chain of such spins never quite orders. So the Monte Carlo's figure is only an estimate: the temperature at which the order spreads across the finite sample that was simulated, or across one of its layers. Whether and where the real crystal orders would depend on its anisotropy and on quantum fluctuations, which are left out.", "The response is on a k-mesh of 324 points, with a smearing of 0.1 eV.", "A metal's distant couplings converge slowly. In our test on 142 metals of up to 16 atoms, by the force theorem, a k-mesh 1.5 times as fine, with the couplings faded out by 36 Å, changed the mean-field temperature by a median 1%. It changed those stiffnesses and magnon speeds that we would give as values by a median 3%, and one in ten by over 14%, and it reversed the order's stability against small turns in 9 of the metals."]}, "run_times": {"this_property": ["r²SCAN single point (20 atoms, 81 k-points, spin-polarised, light settings): 29 s on 4 vCPUs (AMD EPYC).", "r²SCAN single point with exchange couplings (20 atoms, 324 k-points, spin-polarised): 8.5 min on 16 vCPUs (Intel Xeon).", "UppASD, classical Heisenberg Monte Carlo temperature scan with the model's ground state (2 spins and 370 couplings per cell, supercells of some thousands of spins): 7.3 min on 2 vCPUs (AMD EPYC).", "Together these used 2.5 vCPU-hours."]}}